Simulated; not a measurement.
{"formula": "AgInO2", "space_group": "R-3m", "property": "lattice thermal conductivity", "of": {"temperature_K": 300}, "method": {"name": "the phonons' Boltzmann equation with three-phonon, four-phonon and isotope scattering, and wave-like tunnelling between branches, on forces from r²SCAN", "program": "The DFT code, phono3py 4.13 and FourPhonon 1.3, with our own scripts for the force constants", "known_error": "In our test of r²SCAN near 300 K on 44 crystals that are bonded in three dimensions, it lay typically 13% above single crystals' measured values and 50% above polycrystals', and one in ten was off by a factor of 2."}, "notes": ["The crystal is taken as perfectly ordered, and any mixing of its elements on one kind of site, as in a solid solution, would usually lower the conductivity, and greatly if their masses differ widely.", "The conductivity is a mean over directions, for the perfect lattice as it is at 0 K, whether or not that survives to this temperature.", "The force constants were fitted to the forces in 108 randomly displaced supercells, with Born charges found by perturbation theory with r²SCAN.", "The strongest bonds set the cubic forces' share, which says little of a loosely held atom.", "The carriers' medians are weighted by the heat that each mode carries, and that of the free path needn't be the product of the other two. These medians follow whichever modes still carry the heat, so more scattering can raise them.", "Branches are counted from the lowest at each wavevector.", "The phonons' mesh has 3,969 wavevectors, and a listed mode's share of the heat is that of all its equivalent wavevectors together. The modes nearest Γ also stand for the longer waves that the mesh misses, so their shares, and those of the lowest frequencies, depend on the mesh. The four-phonon rates are sampled at random, so the lifetime and share of a mode that is scattered mostly that way can be far off.", "Tunnelling between branches is in the conductivity, and is left out of the shares of the heat and of the medians. Tunnelling isn't calculated again for any figure in grains, with one isotope or without four-phonon scattering.", "The grains' walls are taken to scatter every phonon.", "Wavevectors q are in the reciprocal axes of the conventional cell.", "The remaining notes are on the crystal's structure and ground state.", "r²SCAN puts Cu's and Ag's filled d levels too high, so such a compound's gap is typically 0.8 to 1.5 eV too narrow, and can close."], "caution": "Some of these results are doubtful; see the notes after them.", "structure": {"cell": {"a": 3.284, "c": 18.951}, "sites": [["Ag", "3a", 0, 0, 0], ["In", "3b", 0, 0, 0.5], ["O", "6c", 0, 0, 0.11]], "relaxed_in": "r²SCAN", "starting_structure": "a measured one from the Crystallography Open Database"}, "values": {"conductivity_W_per_m_K": 21, "conductivity_by_axis_W_per_m_K": {"a": 19, "b": 19, "c": 26}, "isotopically_pure_conductivity_W_per_m_K": 21, "conductivity_in_100_nm_grains_W_per_m_K": 11, "lattice_thermal_diffusivity_mm2_per_s": 9.2, "isochoric_heat_capacity_MJ_per_m3_K": 2.31, "heat_carriers": {"median_free_path_nm": 66, "median_speed_km_per_s": 2.9, "median_lifetime_ps": 22, "percent_of_heat_capacity_that_carries_half_the_heat": 2.0}, "frequency_below_which_heat_is_carried_cm-1": {"50%": 80, "90%": 177}, "percent_of_heat_by_frequency_cm-1": {"0 to 25": 11, "25 to 50": 30, "50 to 75": 4, "75 to 100": 19, "100 to 125": 11, "125 to 150": 9, "150 to 175": 5, "175 to 200": 3, "200 to 225": 2, "225 to 250": 1, "over 250": 4}, "percent_of_heat_by_branch": {"1": 18, "2": 16, "3": 25, "4": 16, "5": 18, "6": 4, "7 to 12": 4}, "modes_that_carry_the_most_heat": [{"branch": 2, "at": "q = (1/21, 0, 1/3)", "equivalent_wavevectors": 6, "frequency_cm-1": 25, "speed_km_per_s": 3.3, "lifetime_ps": 270, "percent_of_heat": 2.3}, {"branch": 2, "at": "q = (1/21, 1/21, 1/3)", "equivalent_wavevectors": 12, "frequency_cm-1": 33, "speed_km_per_s": 3.3, "lifetime_ps": 150, "percent_of_heat": 2.1}, {"branch": 3, "at": "q = (0, 1/21, 1/3)", "equivalent_wavevectors": 6, "frequency_cm-1": 42, "speed_km_per_s": 6.0, "lifetime_ps": 72, "percent_of_heat": 2.0}, {"branch": 2, "at": "q = (1/21, 0, 0)", "equivalent_wavevectors": 6, "frequency_cm-1": 15, "speed_km_per_s": 2.6, "lifetime_ps": 360, "percent_of_heat": 2.0}, {"branch": 2, "at": "q = (0, 1/21, 1/3)", "equivalent_wavevectors": 6, "frequency_cm-1": 25, "speed_km_per_s": 3.3, "lifetime_ps": 230, "percent_of_heat": 1.9}, {"branch": 3, "at": "q = (0, 0, 1/3)", "equivalent_wavevectors": 2, "frequency_cm-1": 39, "speed_km_per_s": 6.7, "lifetime_ps": 120, "percent_of_heat": 1.9}, {"branch": 3, "at": "q = (1/21, 0, 0)", "equivalent_wavevectors": 6, "frequency_cm-1": 27, "speed_km_per_s": 4.4, "lifetime_ps": 100, "percent_of_heat": 1.8}, {"branch": 1, "at": "q = (1/21, 0, 1/3)", "equivalent_wavevectors": 6, "frequency_cm-1": 17, "speed_km_per_s": 2.4, "lifetime_ps": 290, "percent_of_heat": 1.4}], "heat_capacity_weighted_anharmonic_linewidth_percent_of_frequency": 3.0, "that_linewidth_without_four_phonon_scattering_percent": 0.9, "cubic_forces_at_classical_thermal_displacements_percent_of_harmonic": 20, "four_phonon_percent_of_heat_carrying_phonons_scattering": 18, "tunnelling_percent_of_conductivity": 1}, "ground_state": {"method": "r²SCAN", "program": "dft", "energy_above_hull_meV_per_atom": 0, "magnetic_order": "none"}, "notes_on_the_results": {"notes": ["The conductivity would be 46% higher without four-phonon scattering, and unchanged in the relaxation-time approximation. The rise without four-phonon scattering is more than those collisions' share suggests, partly since it rests on modes with little other scattering, which are sampled coarsely.", "Our own correction for the longest sound waves, which phono3py's mesh samples poorly, gives 8% of the conductivity.", "A separate calculation of its harmonic spectrum, by frozen waves, found no imaginary mode at its own wavevectors."]}, "run_times": {"this_property": ["Drawing of randomly displaced supercells: 1 s on 4 vCPUs (Intel Xeon).", "r²SCAN single point, 108 runs: from 8 s (20 atoms, 18 k-points) to 54 s (32 atoms, 18 k-points) on 4 vCPUs, summing to 38 min.", "r²SCAN single point, 4 runs (32 atoms): from 10 s (36 k-points) to 24 s (32 k-points) on 16 vCPUs, summing to 60 s.", "r²SCAN DFPT permittivity and Born charges with their ground state (4 atoms, 256 k-points, 256-point k-mesh for the field's response in a reduced basis): 2.1 min on 4 vCPUs (Intel Xeon).", "phono3py and FourPhonon, phonon Boltzmann transport with three-phonon scattering and randomly sampled four-phonon processes, after a fit of force constants to given forces (4 atoms, 3,969 three-phonon q-points): 4.6 min on 16 vCPUs (AMD EPYC).", "Together these used 4.1 vCPU-hours."]}}